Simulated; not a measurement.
{"formula": "Sc2Ni6Si", "space_group": "C2/m", "property": "optical response and colour of a metal", "method": {"name": "r²SCAN", "program": "dft", "known_error": "In our tests on 21 metals, its reflectance near 633 nm missed the measured one by 4 percentage points in the median, but by 19 to 28 in copper, TiN and AuAl₂, and in an earlier test by 38 in VN."}, "notes": ["The spectrum is that of independent particles, without local fields or spin–orbit coupling. The free electrons' damping isn't calculated, but taken as 0.1 eV. The transitions between bands are smeared by 0.1 eV, and their lifetimes, which would smooth peaks and dips, are left out.", "A reflectance is a flat surface's at normal incidence, and the colour is that of its mirror reflection in daylight. They and ε are means over polarisations. The film is free-standing and has that mean ε, and the sunlight is AM1.5G. The sphere is far smaller than the wavelength, and a value for a range is a mean over photon energy.", "The lowest plasmon is taken as the first energy at which ε₁ rises through zero with an ε₂ under 2, or under 5 if that zero is sharp. The strongest peak of energy loss can lie far higher. Over 8 eV ε₁ often grazes zero, so the plasmon can be many eV wide, and another zero could have counted. Its energy hasn't been tested against measurement."], "structure": {"cell": {"a": 8.546, "b": 5.029, "c": 5.528, "beta": 103.28}, "sites": [["Sc", "4i", 0.3532, 0, 0.1469], ["Ni", "4i", 0.1234, 0, 0.6849], ["Ni", "8j", 0.1314, 0.2597, 0.3263], ["Si", "2a", 0, 0, 0]], "relaxed_in": "r²SCAN", "starting_structure": "a calculated one from the Alexandria database"}, "values": {"unscreened_plasma_energy_of_free_electrons_eV": 3.26, "least_unscreened_plasma_energy_over_polarisations_eV": 2.58, "polarisation_of_plasmon_and_onset": "in the direction in which the crystal conducts best", "lowest_plasmon_eV": 13.7, "interband_onset_eV": null, "reflectance_percent": {"450 nm": 56, "550 nm": 57, "633 nm": 60, "650 nm": 61}, "permittivity_at_633_nm": {"ε1": -5.6, "ε2": 21}, "interband_ε2": {"0.5 eV": 82, "0.75 eV": 64, "1 eV": 46, "1.25 eV": 36, "1.5 eV": 32, "2 eV": 21, "3 eV": 13, "5 eV": 6.9}, "plasmonic_quality_−ε1/ε2_at_633_nm": 0.26, "colour_CIELAB": {"L*": 81, "a*": 1, "b*": 2, "C*": 2}, "sunlight_absorbed_by_an_opaque_piece_percent": 37, "daylight_through_a_10_nm_film_percent": 23, "width_of_hyperbolic_range_eV": 0.0, "absorption_of_a_small_sphere_in_water_um2_per_um3": {"400 to 700 nm": 16, "700 to 1350 nm": 4.2}, "mean_interband_ε2_from_800_to_2500_nm": 49}, "ground_state": {"method": "r²SCAN", "program": "dft", "energy_above_hull_meV_per_atom": 37, "magnetic_order": "none"}, "notes_on_the_results": {"notes": ["The free electrons' plasma energy is 3.26 eV (3.9 nearly perpendicular to the ab plane, 3.1 at 5° from a and 2.6 along b). The plasmon is given for light polarised in the direction in which the crystal conducts best. With the transitions between bands, the lowest plasmon lies at 13.70 eV, where that polarisation's ε₁ rises through zero and ε₂, with the free electrons' part, is 1.3.", "For light polarised in the direction in which the crystal conducts best, the ε₂ of the transitions between bands is already over 1 at 0.3 eV, the lowest energy that is looked at, so no onset is given. A clear window, in which it stays under 1 just above the plasmon, is looked for only where the plasmon lies under 5 eV.", "At 633 nm, by axis, ε is −11 + 22i nearly perpendicular to the ab plane, −4.5 + 24i along b and −1.0 + 18i at 8° from a. Depending on the polarisation, the reflectance runs from 53 to 66%, a contrast of 13 points.", "The absorption of a small sphere of it in water has no strong, clear peak between 0.5 and 5 eV, but rises to 75 μm² per μm³ by 5 eV. The sphere's plasmon needs ε₁ near −3.5 and a small ε₂.", "From 0.32 eV to 1.44 eV, ε₁ is negative for one polarisation and positive for another. But to count as hyperbolic it has to be larger in size than ε₂ in both, and no such range is 0.05 eV wide. Within that stretch it comes nearest at 0.63 eV, where ε is −31 + 81i nearly perpendicular to the ab plane and 19 + 49i along b."]}, "run_times": {"this_property": ["r²SCAN single point with independent-particle optics (9 atoms, 540 k-points, 77 empty bands, k·p interpolation between the k-points): 52 min on 4 vCPUs (AMD EPYC)."]}}